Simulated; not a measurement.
{"formula": "Cs2GeSiTe4", "space_group": "Fddd", "property": "electric field gradients and quadrupole couplings", "method": {"name": "r²SCAN+rVV10", "program": "dft", "known_error": "In our tests on 74 crystals, 83 quadrupole couplings of various elements lay typically 10% from the measured ones, and within 25% four times in five, though small ones can be far off."}, "notes": ["The gradients are for atoms at rest. Vzz is the tensor's principal value of largest size. A coupling is the size of eQVzz/h, for the isotope's tabulated quadrupole moment Q (Stone, IAEA, INDC(NDS)-0833, 2021).", "Spin–orbit coupling is left out, which can move the gradients at and beside Te. In our tests it moved some heavy elements' by next to nothing, and Bi's in Bi₂Se₃ by over half.", "The remaining notes are on the crystal's structure and ground state.", "Without spin–orbit coupling, a narrow gap in r²SCAN+rVV10 of a compound of Sb, Te, Hg or Tl can be too wide as well as too narrow."], "caution": "Some of these results are doubtful; see the notes after them.", "structure": {"origin_choice": 2, "cell": {"a": 6.771, "b": 14.654, "c": 26.751}, "sites": [["Cs", "16g", 0.125, 0.125, 0.3053], ["Ge", "8a", 0.125, 0.125, 0.125], ["Si", "8b", 0.125, 0.125, 0.625], ["Te", "32h", 0.0899, 0.2768, 0.8192]], "relaxed_in": "r²SCAN+rVV10", "starting_structure": "a calculated one from the Alexandria database"}, "values": {"sites": {"Cs": {"Vzz_1e21_V_per_m2": 6.77, "asymmetry": 0.41, "Vzz_axis": "at 86° to its shortest bond (to Te)", "isotope": "133Cs", "quadrupole_coupling_size_MHz": 0.561, "highest_NQR_line_MHz": 0.118}, "Ge": {"Vzz_1e21_V_per_m2": -1.02, "asymmetry": 0.52, "isotope": "73Ge", "quadrupole_coupling_size_MHz": 4.81, "highest_NQR_line_MHz": 0.784}, "Si": {"Vzz_1e21_V_per_m2": -0.79, "asymmetry": 0.28}, "Te": {"Vzz_1e21_V_per_m2": -35.5, "asymmetry": 0.98}}}, "ground_state": {"method": "r²SCAN+rVV10", "program": "dft", "energy_above_hull_meV_per_atom": 74, "magnetic_order": "none"}, "notes_on_the_results": {"notes": ["Where the asymmetry is near 1, Vzz's sign and axis say little."]}, "run_times": {"this_property": ["r²SCAN+rVV10 single point with electric field gradients (16 atoms, 81 k-points): 17 s on 16 vCPUs (AMD EPYC)."]}}